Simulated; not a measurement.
{"formula": "BaB6", "space_group": "Pm-3m", "property": "an insulator's band gap by Slater's half-occupation idea, a semilocal stand-in for GW", "method": {"name": "the DFT-1/2 method, starting from the crystal as relaxed in r²SCAN", "program": "VASP 6.6.1; Quantum ESPRESSO 7.5 for the free atoms' tabulated potentials", "run_in": "PBEsol-1/2", "in_general": "Ferreira, Marques and Teles's method (2008) adds to PBEsol the change in an atom's potential on losing half an electron, cut off to give the widest gap. It is self-consistent, without spin–orbit coupling. Against Tran and Blaha's measured gaps (2017), ours average 0.3 eV too wide for 32 semiconductors (at worst 1.0), and too narrow for five wide-gap oxides (0.5), seven wide-gap halides (1.0), and copper(I) oxide and halides (0.9). Quantum ESPRESSO's atomic code gives that change in the potential, and VASP the levels. Our own scripts trim the change, add it to the PAW data, choose the shells and radii, and find the band edges.", "caveats": ["Its base functional and its rule for d shells were kept here partly because the alternatives overshot measured gaps further, and this crystal may have been among those compared."]}, "caution": "Some of these results are doubtful; see the notes after them.", "structure": {"cell": {"a": 4.268}, "sites": [["Ba", "1a", 0, 0, 0], ["B", "6f", 0.2058, 0.5, 0.5]], "relaxed_in": "r²SCAN", "starting_structure": "a measured one from the Crystallography Open Database"}, "values": {"band_gap_in_PBEsol-1/2_in_eV": 1.17, "excess_of_the_least_direct_gap_over_the_band_gap_in_PBEsol-1/2_in_eV": 0}, "notes_on_the_results": {"notes": ["Band gap in PBEsol-1/2, by VASP, on the structure that r²SCAN gave: 1.17 eV, direct, at X. The crystal's ground state gave it no gap, and this method can open one in a real semimetal too, since it overshoots most semiconductors' gaps and leaves out spin–orbit coupling. In our tests it gave two of four real semimetals about 0.6 eV.", "In plain PBEsol, the valence top's projection on the atoms' orbitals is 87% B p and 12% Ba d. A quarter of an electron was taken from B 2p, since its atoms are bonded to corrected atoms and share the hole with them.", "The radius was scanned on a coarser k-mesh, where plain PBEsol gives a gap of 0.09 eV. With B 2p's potential cut off at 2.27, 2.66 and 3.11 Å, the gap is 1.13, 1.15 and 0.88 eV, so 2.49 Å was taken, at the peak of a curve through those.", "With the correction, the projection is 99% B p at the valence top, and 81% B p and 19% Ba d at the conduction bottom.", "Band gap in r²SCAN itself, by our DFT code in the ground state: none, or under 0.05 eV, as the valence and conduction bands touch or nearly do. Both edges are at X. The bands cross or nearly do, for instance at X."], "on_the_method": {"caveats": ["The crystal's ground state gave it no gap, and this method can open one in a real semimetal too, since it overshoots most semiconductors' gaps and leaves out spin–orbit coupling. In our tests it gave two of four real semimetals about 0.6 eV."]}}, "run_times": {"this_calculation": ["VASP, PBEsol-1/2 ground state and band-edge search, with the coarser runs that choose the correction (7 atoms, 256 k-points): 33 s on 16 vCPUs (AMD EPYC)."]}}